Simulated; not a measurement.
{"formula": "Sr2Pd4In5", "space_group": "Fmmm", "property": "orbital make-up of the electronic states", "method": {"name": "r²SCAN, with Löwdin's projections of the states", "program": "our DFT code", "known_error": "In our tests on 61 crystals, our DFT code and VASP agreed within 0.05 eV on a centre and 1 point on a share nine times in ten, but another choice of orbitals often changes a share by 10 to 60% of itself, and typically moves a centre by 0.1 eV, or by 0.3 for an early metal's d and 0.7 for a metal's p."}, "notes": ["Our DFT code projects the states on free atoms' orbitals, made orthogonal by Löwdin's method, and our own script averages over energy, so counts and shares are approximate.", "A shell's centre is the mean energy of the middle 80% of its filled states, over all its element's atoms, and its marks are the means around their 10% and 90% points. Its count includes its share of the bonds, so a formally empty shell has one too.", "Energies are from the Fermi level, and states are counted down to −12 eV, or −17 for In 5s and In 5p. A shell may have gaps between its marks, so its centre is a mean and needn't be a level. Weight in a distant band can pull a mark far out, and the centre too.", "Densities of states are of both spins, and are converged to about 5%, except beside narrow peaks and in dips. Those at the Fermi level are averaged over about 0.1 eV, so beside a steep edge they take in its tail.", "The rest of the states lies in shells that aren't named, such as most elements' outer s, or in no orbital, as between the atoms. Most metals' empty p shells aren't projected on, so their neighbours' counts and shares take in part of that weight.", "The empty d shell of Sr is projected on for the shares, and not for the counts.", "The d shell of Sr is wide enough to take in part of the neighbours' states, so its weight at the Fermi level can be too high.", "These states are calculated without spin–orbit coupling, which would split In 5p."], "caution": "The crystal's structure or ground state is in some doubt; see the notes after the results.", "values": {"filled_shells": {"Pd 4d": {"electrons_per_atom": 9.4, "centre_eV": -2.9, "lower_mark_eV": -4.0, "upper_mark_eV": -1.8}, "In 5s": {"electrons_per_atom": 1.2, "centre_eV": -5.86, "lower_mark_eV": -8.4, "upper_mark_eV": -1.6}, "In 5p": {"electrons_per_atom": 2.3, "centre_eV": -2.76, "lower_mark_eV": -6.6, "upper_mark_eV": -0.3}}, "states_at_the_fermi_level_per_eV_per_atom": 0.52, "mean_states_per_eV_per_atom_in_ranges_from_the_fermi_level": {"−1.5 to 0 eV": 0.44, "−0.3 to 0 eV": 0.52, "0 to 0.3 eV": 0.47, "0 to 1.5 eV": 0.38}, "shares_at_the_fermi_level_percent": {"In 5p": 54, "Sr 4d": 18, "Pd 4d": 16, "In 5s": 5, "the rest": 8}, "states_at_the_fermi_level_per_eV_per_atom_of_its_element": {"Sr 4d": 0.52, "Pd 4d": 0.23, "In 5s": 0.054, "In 5p": 0.62}}, "structure": {"cell": {"a": 6.018, "b": 10.297, "c": 16.767}, "sites": [["Sr", "8i", 0, 0, 0.3626], ["Pd", "16m", 0, 0.1527, 0.1301], ["In", "4a", 0, 0, 0], ["In", "8e", 0.25, 0.25, 0], ["In", "8f", 0.25, 0.25, 0.25]], "relaxed_in": "r²SCAN", "starting_structure": "a calculated one from the Alexandria database"}, "ground_state": {"method": "r²SCAN", "program": "our DFT code", "energy_above_hull_meV_per_atom": 100, "magnetic_order": "none"}, "notes_on_the_results": {"notes": ["Within 1.5 eV of the Fermi level the density of states, per eV and atom and averaged over about 0.1 eV, is highest (0.54) at −0.20 eV. Within 1.5 eV of the Fermi level it is lowest (0.32) at +0.60 eV.", "The remaining notes are on the crystal's structure and ground state.", "Another structure of this formula, one built by analogy in space group P2_1/m, lies 82 meV per atom below the crystal."]}, "run_times": {"this_property": ["Our DFT code, r²SCAN single point with density of states, 2 runs (11 atoms, 7×7×7 k-mesh, 13×13×13 k-mesh for the density of states): 40 to 62 s each on 16 vCPUs.", "Of these, the runs added for the analysis of the shells (methods run: r²SCAN) used 17 vCPU-minutes.", "Of these, the runs added for the analysis of the Fermi level (methods run: r²SCAN) used 11 vCPU-minutes.", "A calculation may also rest on runs that weren't added for it."]}}